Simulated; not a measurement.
{"fragment": "cyclo[CCH2CH2CHCHCH2CH2CH]", "formula": "C8H11", "face": "Rh(211)", "about": "Part of a network of reactions for the thermal atomic layer deposition of Rh on itself. The slab was cut from the crystal at rev-vdW-DF2's lattice (a = 3.811 Å), and is 8.4 Å thick, with its lowest 50% of atoms held. It has (111) terraces three atoms wide, between (100) steps. In rev-vdW-DF2's tests of this slab with Cl, CO and an adatom, a finer k-mesh than the energies' moved an energy of adsorption by up to 0.02 eV (1.3%), a wider cell (where the site was the same) by 0.006 eV (0.4%), and more held layers by 0.03 eV (1.7%), where the percentages are of those energies' mean size. The clean slab has no moment in rev-vdW-DF2, but r²SCAN+rVV10 has a magnetic state that is 2 meV an atom lower, which isn't used.", "method": "Plane-wave PAW DFT. rev-vdW-DF2 made the structures and vibrations, from starts that learned potentials proposed, and r²SCAN+rVV10, optB88-vdW and RPBE are single points on those structures. optB88-vdW is close kin to rev-vdW-DF2, so their agreement shows little, and RPBE has no dispersion, so it binds large fragments too weakly. A star marks what is adsorbed. Each fragment is alone in its cell on a clean face, where a film that grows is crowded and rough. Energies are electronic, with no zero-point energy unless they say so. The slab is Rh72, with its lowest 36 atoms held, in a cell of 1.07 nm² by 25 Å, with a dipole correction. Its k-mesh is 2×2 shifted for structures and 3×3 for energies, which are extrapolated from a Gaussian smearing of 0.2 eV. Each energy had a search for lower electronic states. rev-vdW-DF2's also tested for a magnet, and the other methods have spin only where it found one. Free molecules and solids were relaxed in rev-vdW-DF2 too, in cells and meshes of their own, and each method has one cutoff for them and the slab. Atoms count as bonded within 1.22 times the sum of their covalent radii plus 0.1 Å, and hollows of different stacking aren't told apart. Wavenumbers are with the slab held still, so by the reduced mass the stretch of a bond to one of its atoms is too low, by up to about half where that atom is much the lighter.", "search": "The learned potential PET-MAD relaxed 112 starts, which were made by docking it at random sites. It then tried 96 changes to the lowest. Another learned potential relaxed 144 more starts. DFT relaxed 5 of the proposed structures.", "known_errors": ["Against 9 binding energies of H, O and small molecules on Ru, Rh and Ir, derived from measurements, the mean absolute error was 0.33 eV (29% of the mean size) in rev-vdW-DF2, 0.49 (43%) in r²SCAN+rVV10, 0.33 (29%) in optB88-vdW and 0.29 (25%) in RPBE. In rev-vdW-DF2, all of them were too strong. RPBE's error is mostly that of NH₃ and two alkanes, which it binds too weakly or not at all. In rev-vdW-DF2, 7 differences between them of over 0.2 eV (0.61 on average) were 25% off, and 100% had the right sign. So rev-vdW-DF2 missed our pass mark (0.2 eV and 25%, with differences under 50% off and 85% right in sign). Trends between faces are barely tested. No measured case had a halogen, a precursor or a large ligand, or was on Mo or a compound.", "A random 75 early fragments were searched again, about three times as hard and from another seed. In rev-vdW-DF2 that found a state over 0.1 eV lower (3% of a mean formation energy) in 6 of them, by at most 0.8 eV. The larger ones among them had had about 50 to 65 starts on PET-MAD, where later ones have 112."], "first_starts_that_became_something_else_on_PET-MAD": {"[CH]1[CH2][CH2][CH]2[CH][CH2][CH2][C]12*": 6, "cyclo[CCH2CH2CHCCH2CH2CH]* + H*": 5, "[C]1[CH2][CH2][CH]2[CH][CH2][CH2][CH]12*": 1, "cyclo[CCCH2CH2CHCHCH2CH2]* + H*": 1}, "formation_energy_eV": {"reaction": "8 CH4(g) → cyclo[CCH2CH2CHCHCH2CH2CH]* + 10.5 H2(g)", "rev-vdW-DF2": 5.8, "r²SCAN+rVV10": 6.42, "optB88-vdW": 5.9, "RPBE": 8.79, "range": "2.99 eV, 44% of their mean size (0.62 eV without RPBE)", "signs": "agree"}, "in_rev-vdW-DF2": {"bonded": "C to 2 Rh (×3); H to 1 Rh (×2); C to 1 Rh", "bonds_to_the_slab_Å": {"C1–Rh(s)": [1.97, 2.18], "C2–Rh(s)": [2.23, 2.45], "H3–Rh(s)": [1.94], "C10–Rh(s)": [2.21, 2.35], "H11–Rh(s)": [1.91], "C12–Rh(s)": [2.17]}, "own_bonds_Å": {"C1–C2": 1.42, "C2–H3": 1.14, "C2–C4": 1.52, "C4–C7": 1.54, "C7–C10": 1.53, "C10–H11": 1.15, "C10–C12": 1.43, "C12–C14": 1.51, "C1–C17": 1.51, "C14–C17": 1.54}, "bader_charge_e": -0.22, "bader_charges_e": {"C1": -0.19, "C2": -0.14, "C4": 0.05, "C7": 0.06, "C10": -0.16, "C12": -0.08, "C14": 0.05, "C17": 0.05}, "work_function_eV": {"clean": 5.15, "with_it": 4.12}, "d_band_centre_of_the_bonded_atoms_when_clean_eV": -1.66, "largest_move_of_a_slab_atom_Å": 0.22, "wavenumbers_cm-1": "53 110 127 161 183 227 257 275 305 327 394 441 498 533 646 662 759 772 798 838 852 868 908 955 981 983 1022 1065 1091 1133 1149 1161 1179 1181 1231 1266 1280 1283 1307 1317 1374 1393 1410 1414 1423 1447 2403 2458 2890 2891 2923 2928 2940 2943 2970 2972 2985", "poses_and_their_eV_above_it_on_the_structures_mesh": [["C to 2 Rh (×3); H to 1 Rh (×2); C to 1 Rh", 0.0], ["C to 2 Rh (×2); C to 1 Rh (×2); H to 1 Rh", 0.01], ["C to 2 Rh (×2); C to 1 Rh (×3); H to 1 Rh (×2)", 0.05], ["C to 2 Rh (×3); H to 1 Rh (×2); C to 1 Rh", 0.06], ["C to 2 Rh (×2); C to 1 Rh (×2)", 0.13]], "structure_Å": "C1 0.00 0.00 1.64; C2 -1.36 -0.41 1.59; H3 -1.57 -1.47 1.23; C4 -2.45 0.01 2.56; H5 -2.42 -0.63 3.46; H6 -3.42 -0.19 2.07; C7 -2.39 1.50 2.97; H8 -3.41 1.82 3.24; H9 -1.78 1.62 3.88; C10 -1.86 2.44 1.90; H11 -2.51 3.38 1.78; C12 -0.47 2.75 1.73; H13 -0.26 3.73 1.27; C14 0.68 2.23 2.56; H15 0.74 2.79 3.51; H16 1.61 2.45 2.00; C17 0.61 0.71 2.83; H18 1.63 0.33 3.00; H19 0.04 0.49 3.74; Rh(s) -1.00 1.30 0.21; Rh(s) 1.09 -0.47 0.07; Rh(s) -1.38 -1.28 -0.70; Rh(s) -3.17 3.00 0.04"}, "run_times": ["a search for a fragment's poses with the learned potential PET-MAD (91 atoms): 694 s on 16 vCPUs (AMD EPYC).", "relaxations with a learned potential, and not DFT (91 atoms): 25 s on one shared H100.", "rev-vdW-DF2 relaxation of a slab, 6 runs (72 to 91 atoms): 34 to 463 s each on 16 vCPUs (AMD EPYC, Intel Xeon).", "rev-vdW-DF2 single point on a slab, with a search for lower electronic states, 4 runs (72 to 91 atoms): 25 to 1,020 s each on 16 vCPUs (AMD EPYC, Intel Xeon).", "r²SCAN+rVV10 single point on a slab, with a search for lower electronic states, 2 runs (72 to 91 atoms): 122 to 592 s each on 16 vCPUs (AMD EPYC, Intel Xeon).", "optB88-vdW single point on a slab, with a search for lower electronic states, 2 runs (72 to 91 atoms): 38 to 94 s each on 16 vCPUs (AMD EPYC, Intel Xeon).", "RPBE single point on a slab, with a search for lower electronic states, 2 runs (72 to 91 atoms): 29 to 219 s each on 16 vCPUs (AMD EPYC, Intel Xeon).", "rev-vdW-DF2 force constants of an adsorbate by finite differences in the DFT code, 4 runs (91 atoms): 477 to 979 s each on 16 vCPUs (AMD EPYC, Intel Xeon)."]}